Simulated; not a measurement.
{"formula": "Ca2La3N4", "space_group": "C2/m", "property": "orbital make-up of the electronic states", "method": {"name": "r²SCAN, with Löwdin's projections of the states", "program": "our DFT code", "known_error": "In our tests on 61 crystals, our DFT code and VASP agreed within 0.05 eV on a centre and 1 point on a share nine times in ten, but another choice of orbitals often changes a share by 10 to 60% of itself, and typically moves a centre by 0.1 eV, or by 0.3 for an early metal's d and 0.7 for a metal's p."}, "notes": ["Our DFT code projects the states on free atoms' orbitals, made orthogonal by Löwdin's method, and our own script averages over energy, so counts and shares are approximate.", "A shell's centre is the mean energy of the middle 80% of its filled states, over all its element's atoms, and its marks are the means around their 10% and 90% points. Its count includes its share of the bonds, so a formally empty shell has one too.", "What a shell has below the lowest energy that is counted, as in the 2s bands of N, O and F, is left out, so its count can be short.", "Energies are from the valence-band top, and states are counted down to −12 eV. A shell may have gaps between its marks, so its centre is a mean and needn't be a level. Weight in a distant band can pull a mark far out, and the centre too.", "The shares of the highest filled and the lowest empty state are means over any states that are degenerate with them. Those within 0.3 eV can differ, since a flatter band nearby can outweigh that state.", "The rest of the states lies in shells that aren't named, such as most elements' outer s, or in no orbital, as between the atoms. Most metals' empty p shells aren't projected on, so their neighbours' counts and shares take in part of that weight.", "The empty d shell of Ca is projected on for the shares, and not for the counts.", "The d shells of Ca and La are wide enough to take in part of the neighbours' states, so their weight in the filled states can be too high.", "The f shell of La is empty in the free atom, so its count is mixed in from other states, and its weight in the filled states depends much on the projection.", "r²SCAN puts the empty f levels of La too low, so their share of the lowest empty states can be too high.", "The remaining notes are on the crystal's structure and ground state.", "r²SCAN can choose the wrong magnetic order, or give one to a crystal that really has none."], "structure": {"cell": {"a": 12.463, "b": 3.716, "c": 9.128, "beta": 121.96}, "sites": [["Ca", "4i", 0.3793, 0, 0.6129], ["La", "2a", 0, 0, 0], ["La", "4i", 0.1994, 0, 0.8007], ["N", "4i", 0.2062, 0, 0.3], ["N", "4i", 0.3919, 0, 0.0876]], "relaxed_in": "r²SCAN", "starting_structure": "a calculated one from the Alexandria database"}, "values": {"filled_shells": {"La 5d": {"electrons_per_atom": 1.5, "centre_eV": -2.06, "lower_mark_eV": -3.1, "upper_mark_eV": -1.0}, "La 4f": {"electrons_per_atom": 0.2, "centre_eV": -1.61, "lower_mark_eV": -3.7, "upper_mark_eV": -0.8}, "N 2p": {"electrons_per_atom": 4.2, "centre_eV": -1.81, "lower_mark_eV": -2.7, "upper_mark_eV": -1.1}}, "shares_within_0.3_eV_of_the_valence_band_top_percent": {"N 2p": 21, "La 5d": 20, "Ca 3d": 20, "La 4f": 4, "the rest": 35}, "shares_within_0.3_eV_of_the_conduction_band_bottom_percent": {"La 5d": 75, "Ca 3d": 16, "N 2p": 5, "La 4f": 3, "the rest": 2}, "shares_of_the_highest_filled_state_percent": {"Ca 3d": 23, "N 2p": 21, "La 5d": 17, "La 4f": 5, "the rest": 33}, "shares_of_the_lowest_empty_state_percent": {"La 5d": 77, "Ca 3d": 19, "N 2p": 3, "La 4f": 1, "the rest": 1}}, "ground_state": {"method": "r²SCAN", "program": "our DFT code", "energy_above_hull_meV_per_atom": 19, "magnetic_order": "antiferromagnetic"}, "notes_on_the_results": {"notes": ["The remaining notes are on the crystal's structure and ground state.", "Each spin is spread over several atoms or lies between them. The spin density's absolute value adds up to 0.75 μB per formula unit, and the moments within atomic spheres, without their signs, to 0.08. The state that counts as parallel spins has a net moment of 0.96 μB per formula unit."]}, "run_times": {"this_property": ["Our DFT code, r²SCAN single point with density of states, 2 runs (18 atoms, 80 k-points, 504-point k-mesh for the density of states, spin-polarised): 3.2 to 7.2 min each on 16 vCPUs (Intel Xeon).", "Of these, the runs added for the analysis of the shells (methods run: r²SCAN) used 1.9 vCPU-hours.", "A calculation may also rest on runs that weren't added for it."]}}